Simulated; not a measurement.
{"formula": "Y2MoCrSi2C", "space_group": "Cm", "property": "surface energy and work function", "of": {"face": "(2 0 -1)", "terminations": ["half a plane of Y, with Cr at 0.97 Å beneath it as cut", "half a plane of Y, with C at 0.73 Å beneath it as cut"]}, "method": {"name": "r²SCAN on a slab", "program": "dft", "known_error": "In our r²SCAN tests on four faces of Fe and Ni, work functions were 0.25 to 1.0 eV too low, and Fe's mean surface energy matched measurement; other magnets' are untested."}, "notes": ["The slab was started in the crystal's magnetic order, and no other was tried at the face.", "The surface stress is rough: in our test on one face of a metal, it went from 0.8 to 1.9 N/m with the mesh and the thickness.", "The moments are sizes, for each element's outermost atoms, however deep those lie. Each is within a sphere whose radius is about 0.4 of its atom's shortest bond, so a change in that bond at the face changes the value by that alone.", "The cut leaves half of one plane on each side, and a face that ends in a whole plane can have very different values.", "The cut breaks 15.7 Y–Si (2.98 to 3.07 Å), 13.4 Y–Cr (3.22 to 3.24 Å), 6.7 Y–Mo (3.24 to 3.34 Å), 4.5 Cr–C (1.89 Å), 4.5 Y–C (2.58 Å) and 2.2 Y–Y (3.47 Å) bonds per nm², for the two new faces together.", "The slab's two sides differ, so its energy and stress are their means, and any pair of numbers is in the order of the terminations.", "The slab is bare and stoichiometric. A learned potential (PET-OMat) chose its cut and starting positions, from which r²SCAN relaxed it, with its middle held. A reconstruction may have been missed, and no other thickness was tried.", "The remaining notes are on the crystal's structure and ground state.", "r²SCAN puts the magnetic metals Cr, Fe and Co too low in energy beside many of their compounds, so one that has been made can seem unstable, most of all where that element is among its competing phases.", "r²SCAN can give a metal moments that are too large, or that the real one lacks, and can choose the wrong order."], "caution": "Some of these results are doubtful; see the notes after them.", "structure": {"cell": {"a": 10.856, "b": 3.795, "c": 7.067, "beta": 125.76}, "sites": [["Y", "2a", 0, 0, 0], ["Y", "2a", 0.1461, 0, 0.5878], ["Mo", "2a", 0.3676, 0, 0.2135], ["Cr", "2a", 0.7782, 0, 0.3727], ["Si", "2a", 0.4318, 0, 0.6195], ["Si", "2a", 0.7039, 0, 0.962], ["C", "2a", 0.5801, 0, 0.2973]], "relaxed_in": "r²SCAN", "starting_structure": "a calculated one from the Open Quantum Materials Database", "slab": {"atoms": 56, "thickness_A": 10.6, "surface_cell": {"a": 3.79, "b": 23.52, "gamma": 90.0}}}, "values": {"mean_surface_energy_J_per_m2": 2.14, "work_function_eV": [3.51, 3.06], "mean_tensile_surface_stress_averaged_over_directions_N_per_m": 0.2, "outer_atoms_move_out_from_slab_middle_A": [{"Y": -0.13}, {"Y": -0.08}], "moment_within_spheres_of_topmost_atoms_μB": [{"Cr": {"least": 2.88, "greatest": 3.19}}, {"Cr": 1.06}], "their_moment_within_spheres_in_the_crystal_μB": [{"Cr": 1.13}, {"Cr": 1.13}]}, "ground_state": {"method": "r²SCAN", "program": "dft", "energy_above_hull_meV_per_atom": 23, "magnetic_order": "antiferromagnetic", "kind_of_order_is_decided_in_this_method": false}, "notes_on_the_results": {"notes": ["The final run, on a finer mesh than the relaxation's, leaves forces of up to 0.11 eV/Å, so the moves are rough.", "Another cut of this face gives 2.23 J/m², as the mean of its two sides.", "The remaining notes are on the crystal's structure and ground state.", "The magnetic order is undecided, since the lowest states are too close to rank with confidence."]}, "run_times": {"this_property": ["The learned potential PET-OMat, first guess at the structure, which DFT may not use (28 atoms): 9 s on 4 vCPUs (AMD EPYC).", "The learned potential PET-OMat, screening and relaxations of candidate slabs, 4 runs: from 45 s (at most 96 atoms, 1 face) to 1.7 min (at most 158 atoms, 6 faces) on 16 vCPUs, summing to 5.1 min.", "r²SCAN relaxation in a fixed cell, 5 runs (spin-polarised, cell with vacuum): from 3.3 min (28 atoms, 100 k-points, 5 steps) to 19 min (84 atoms, 20 k-points, 9 steps) on 16 vCPUs (AMD EPYC), summing to 52 min.", "r²SCAN single point, 8 runs (spin-polarised): from 2.0 min (28 atoms, 450 k-points) to 11 min (84 atoms, 30 k-points, cell with vacuum) on 16 vCPUs, summing to 45 min.", "Together these used 27 vCPU-hours.", "These runs were for 5 cuts of its faces together."]}}